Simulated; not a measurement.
{"formula": "Zn4Se3S", "space_group": "R3m", "property": "point defect", "of": {"defect": "Ni on Zn's site", "site": ["Zn", "3a", 0, 0, 0.2482]}, "method": {"name": "HSE06 supercell at one k-point, with the atoms held where r²SCAN left them after a search in PBEsol, and corrected for its size", "program": "VASP 6.6.1, with our DFT code for the band gap and the permittivities, and pydefect 0.10.1 for the correction", "known_error": "Twelve levels of V to Ni in five semiconductors, none an oxide or halide, lay 0.2 eV too near the valence band on average and up to 0.75."}, "notes": ["Where Ni has a partly filled d or f shell, its levels are less sure, since its structures and spins come from semilocal functionals, and a hybrid too can misplace such a shell.", "An electron that might trap itself beside it wasn't sought. Only the nearest neighbours are listed, so longer bonds may be left out.", "The remaining notes are on the crystal's structure and ground state.", "The gap in r²SCAN is typically 20 to 30% too narrow, by our tests."], "caution": "Some of these results are doubtful; see the notes after them.", "structure": {"cell": {"a": 3.957, "c": 38.791}, "sites": [["Zn", "3a", 0, 0, 0], ["Zn", "3a", 0, 0, 0.2482], ["Zn", "3a", 0, 0, 0.4966], ["Zn", "3a", 0, 0, 0.7448], ["Se", "3a", 0, 0, 0.3114], ["Se", "3a", 0, 0, 0.5598], ["Se", "3a", 0, 0, 0.8081], ["S", "3a", 0, 0, 0.0602]], "relaxed_in": "r²SCAN", "starting_structure": "a calculated one from the Alexandria database"}, "values": {"host_band_gap_eV": 2.47, "stable_charges": [0, -1], "transition_levels": [{"charges": "0/-1", "above_valence_band_eV": 1.85, "below_conduction_band_eV": 0.62}]}, "ground_state": {"method": "r²SCAN", "program": "our DFT code", "energy_above_hull_meV_per_atom": 9, "magnetic_order": "none"}, "notes_on_the_results": {"notes": ["Charges from +2 to −2 were calculated, in a supercell of 56 atoms whose images lie 10.5 Å apart. There, at one mean-value k-point, away from Γ, VASP relaxed 25 defect structures with PBEsol, and then, with r²SCAN, the best at each charge that the defect held. A relaxation stops, often at its first step in the second functional, once it is predicted to gain under 4 meV more in the first or 8 meV in the second, and that gain is counted. One that runs out of steps may have up to 50 meV left. The size correction (after Kumagai and Oba) uses a static permittivity of 9.2 to 9.3 by axis. Of three sites it is on the one that is lowest at a charge of 0, by 0.02 and 0.17 eV in PBEsol. Its other charges were started only there, and on another site its levels may differ. Of the four sites that Zn has, only three were calculated.", "VASP then ran HSE06 on three of the defect's structures and on the perfect cell, with the atoms held. Those are the states that were stable in r²SCAN or might become so, with any other spin that lay lowest in PBEsol but that neither of the two could hold, and the hybrid hasn't tested any other charge. The valence-band top is the perfect cell's highest level, moved by r²SCAN's step from its k-point to the true top, and the gap of 2.5 eV is HSE06's by our DFT code.", "As the Fermi level rises through the gap, the defect's charge goes from 0 to −1. (0/−1) lies 1.85 eV above the valence-band top and 0.62 eV below the conduction-band bottom. No positive state was found to be stable in the gap (though the crossing (+1/0) lies only 0.19 eV inside the valence band).", "Counting from the valence-band top, the study from r²SCAN's energies, in the same gap, has (+1/0) at 0.22 eV; (0/−1) at 1.85 eV.", "At a charge of 0, with two unpaired electrons and 86% of the atoms' spin on one Ni, it has 4 Se at 2.39 to 2.42 Å, where Zn had 4 Se at 2.44 Å. At a charge of −1, with one unpaired electron and 95% of the atoms' spin on one Ni, it has 4 Se at 2.38 Å, where Zn had 4 Se at 2.44 Å.", "HSE06 often makes so wide a gap too narrow, by a few tenths of an eV or, in the widest, by over 2 eV, so levels may lie further from one edge or both than is given, and one just inside the true gap may be missed."]}, "run_times": {"this_property": ["Our DFT code, r²SCAN single point (8 atoms, 64 k-points): 6 s on 4 vCPUs (Intel Xeon Platinum 8488C).", "Our DFT code, HSE06 single point (8 atoms, 64 k-points): 29 s on 16 vCPUs (AMD EPYC).", "Our DFT code, r²SCAN single point with band energies (8 atoms, 121 k-points, bands at 4 k-points): 11 s on 4 vCPUs (Intel Xeon Platinum 8488C).", "Our DFT code, r²SCAN DFPT Γ-point phonons, permittivity and Born charges with their ground state (8 atoms, 100 k-points, further k-points of its own for the field's response): 3.2 min on 4 vCPUs (AMD EPYC 7R32).", "pydefect, finite-size charge corrections, 25 runs: 2 to 3 s each on 4 vCPUs (AMD EPYC), summing to 61 s.", "Its runs, timed or not, include those on the perfect crystal, and the semilocal search for the defect's structures."]}}